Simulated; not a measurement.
{"formula": "Ca3Y3MgTe8", "space_group": "R-3m", "property": "Bader charges", "method": {"name": "r²SCAN+rVV10, with Bader's analysis of the density", "program": "our DFT code", "known_error": "In our tests on over 100 crystals, our DFT code's and VASP's mean charges of an element differed by 0.01 e in the median, and by about 0.3 e at most, in perchlorates, where our DFT code's match a calculation with all the electrons."}, "notes": ["A Bader charge is not an oxidation state: in a salt it's usually smaller, and in an alloy it also counts how the atoms share the space.", "Our own script averages the atoms' charges, and gives any maximum of the density on a bond between two like atoms of a non-metal or metalloid to those atoms.", "Electrons between the atoms, as in an electride, count as an atom's unless the density has a maximum there.", "The values leave out spin–orbit coupling."], "structure": {"cell": {"a": 8.713, "c": 21.767}, "sites": [["Ca", "9d", 0.5, 0, 0.5], ["Y", "9e", 0.5, 0, 0], ["Mg", "3a", 0, 0, 0], ["Te", "6c", 0, 0, 0.2516], ["Te", "18h", 0.1645, 0.8355, 0.0796]], "relaxed_in": "r²SCAN+rVV10", "starting_structure": "a calculated one from the Alexandria database"}, "values": {"mean_charges_e": {"Ca": 1.45, "Y": 1.82, "Mg": 1.65, "Te": -1.43}, "mean_basin_volumes_Å3": {"Ca": 14.6, "Y": 16.6, "Mg": 7.0, "Te": 46.9}}, "ground_state": {"method": "r²SCAN+rVV10", "program": "our DFT code", "energy_above_hull_meV_per_atom": 40, "magnetic_order": "none"}, "notes_on_the_results": {"notes": ["The remaining notes are on the crystal's structure and ground state.", "The ground state's Fermi level lies about 0.5 eV above a gap of about 1.1 eV, with 1 electron between them for every 15 atoms."]}, "run_times": {"this_property": ["Our DFT code, r²SCAN+rVV10 single point with Bader charges (15 atoms, 6×6×6 k-mesh): 19 s on 16 vCPUs (Intel Xeon)."]}}